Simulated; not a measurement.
{"material": "amorphous Ni₅₀Pd₅₀", "nominal_atomic_percent": {"Ni": 50.0, "Pd": 50.0}, "how_its_cells_were_made": "The learned potential PET-MAD-S 1.6 cooled 6 melts of about 100 atoms (starting temperature 1500 to 1700 K) at 11 to 39 K/ps, with its pressure corrected to DFT's, to 45% of their starting temperature, and then to 300 K in a few ps. VASP, in r²SCAN at one k-point, without spin, then relaxed each glass's atoms and volume at 0 K. So fast a quench leaves more disorder than a real glass has, and the composition may really crystallise or unmix.", "cells": 6, "density": {"method": "The volume that VASP's r²SCAN gave after the learned potential's quench.", "known_error": "Against 31 measured amorphous metals it was 3% high on average, and its root-mean-square error in a change was 9%.", "g_per_cm3": 10.5}, "resistivity": {"method": "Calculated by the Kubo–Greenwood formula, in r²SCAN without spin, by our plane-wave PAW DFT code, at 500 eV on a shifted 3×3×3 mesh. The formula's delta function is broadened to a half-width of 0.1 eV at 1/e of its height. The cells' conductivities are averaged over the axes and then over the cells. The structure is VASP's relaxed one, with no thermal motion, so the temperature enters only by the Fermi function. Spin–orbit coupling, localisation beyond the cell, and a real sample's impurities, voids and surfaces are left out.", "known_error": "It narrowly missed our bar on 93 measured amorphous metals with under 40% of Mn, Fe and Co. It was about 10% low on average, and the root-mean-square error of the logarithm was 26% (32% among films), against 53% for one constant. By a split made afterwards, the 71 that are based on transition metals give 21% against 28%, with 83% of clearly different pairs in the right order, where our bar is 85%. All ten that measure over 300 µΩ cm came out at 0.4 to 0.7 of that. Only one of the 93 held nitrogen, and none was a boride or phosphide of an early transition metal.", "numerical_tests": "In tests on other cells, a 4×4×4 mesh moved seven resistivities by −2 to +7%. In PBEsol, 200 atoms moved three glasses' by about 1%, and raised a better conductor's by 19%. Our own sum on VASP's matrix elements agreed within 3% in three cells, in r²SCAN and PBEsol.", "cautions": ["Some of these results are doubtful; see the notes after them."], "at_300_k_microohm_cm": 62.1, "its_standard_error_over_the_cells": 0.6, "by_cell_microohm_cm": {"1": 62.5, "2": 60.6, "3": 62.0, "4": 64.5, "5": 60.8, "6": 62.4}, "at_other_broadenings_microohm_cm": {"0.05 eV": 61.1, "0.2 eV": 69.3, "0.4 eV": 91.6}, "notes_on_the_results": {"cautions": ["In cells 2 and 3, Bragg reflections are stronger than in most of our glasses, and such partial order can lower the resistivity.", "In cell 1, the program found no broadening at which the conductivity is level at 300 K.", "Among the 16 checked alloys that were calculated at under 100 µΩ cm, one constant did nearly as well as this method (27% against 24%), and so good a conductor can need a larger cell."]}}, "thermal_conductivity": {"method": "The electrons' part is from the same Kubo–Greenwood sums, in r²SCAN without spin, by our plane-wave PAW DFT code. The vibrations' part is by the harmonic theory of Allen and Feldman, in r²SCAN without spin, by our plane-wave PAW DFT code. That relaxed the atoms of cells 1 and 2 again, and found the force constants by perturbation theory, at 500 eV and Γ with the levels smeared by 0.2 eV. They were interpolated to 4×4×4 wavevectors, and the theory's delta function was given a standard deviation of 0.51 to 0.52 meV. The structure is frozen at every temperature. Anharmonicity and the long free paths of sound waves are left out.", "known_error": "It failed our check on 17 totals from laboratories, with a root-mean-square error of the logarithm of 44%, against 42% for a guess from one resistivity for all. Without one paper's three Fe–Sn films, whose values are indirect, those are 27 and 39%. By a split made afterwards, the seven non-magnetic ones, all bulk glasses of Zr or Pd, give 9 and 15%, but are too few to judge by. The electrons' part has the resistivity's error. In five non-magnetic glasses the vibrations' part was 0.4 to 0.8 of what the measured total leaves after the Wiedemann–Franz law. Only room temperature was compared.", "cautions": ["Some of these results are doubtful; see the notes after them."], "total_at_300_k_w_per_m_k": 12.7, "electrons_part_at_300_k_w_per_m_k": 11.9, "their_lorenz_number_v2_per_k2": 2.47e-08, "vibrations_part_at_300_k_w_per_m_k": 0.79, "total_by_temperature_w_per_m_k": {"100 K": 4.54, "150 K": 6.62, "200 K": 8.65, "250 K": 10.7, "300 K": 12.7, "400 K": 16.7, "500 K": 20.6, "600 K": 24.3}, "notes_on_the_results": {"cautions": ["In cell 1, some interpolated modes away from Γ are imaginary, and are left out."]}}, "thermopower": {"method": "The same Kubo–Greenwood sums, in r²SCAN without spin, by our plane-wave PAW DFT code.", "known_error": "It isn't converged in the mesh or the broadening, and halving or doubling that flipped its sign in about a third of 270 alloys. In three papers' nine glasses, eight of them based on Ca or Ga, its sign was right, and its root-mean-square error was 4 µV/K, against 6 for guessing zero. It didn't follow their changes with composition.", "at_300_k_microvolt_per_k": 3.4, "its_standard_error_over_the_cells": 0.3, "at_other_broadenings_microvolt_per_k": {"0.05 eV": 1.7, "0.2 eV": 9.5}}, "density_of_states": {"method": "Our sums over the same levels, in r²SCAN without spin, by our plane-wave PAW DFT code, each broadened by exp(−x²/s²) with s = 0.15 eV, and counting both spins.", "known_error": "It wasn't checked against measurements. A measured Sommerfeld coefficient is larger than the bare one, by the electrons' coupling to vibrations and spins.", "at_the_fermi_level_per_ev_and_atom": 2.4, "bare_sommerfeld_coefficient_mj_per_k2_and_mole_of_atoms": 5.7, "by_depth_below_the_fermi_level_per_ev_and_atom": {"0.5 eV": 2.56, "1 eV": 2.08, "1.5 eV": 1.95, "2 eV": 1.87, "2.5 eV": 1.77, "3 eV": 1.77, "3.5 eV": 1.7, "4 eV": 1.57, "4.5 eV": 1.37, "5 eV": 1.1, "5.5 eV": 0.4, "6 eV": 0.16, "6.5 eV": 0.12, "7 eV": 0.1, "7.5 eV": 0.05, "8 eV": 0.04}}, "thermodynamics": {"method": "Our harmonic sums over the modes of cells 1 and 2, in r²SCAN without spin, by our plane-wave PAW DFT code, at constant volume and with no part for electrons or spins.", "known_error": "They weren't checked against measurements. They leave out anharmonicity, expansion, the glass transition and the configurational entropy.", "heat_capacity_j_per_g_k": {"100 K": 0.197, "150 K": 0.245, "200 K": 0.267, "250 K": 0.279, "300 K": 0.285, "400 K": 0.293, "500 K": 0.296, "600 K": 0.298}, "vibrational_entropy_at_300_k_j_per_k_and_mole_of_atoms": 35.4, "zero_point_energy_mev_per_atom": 29.7}, "notes_on_the_results": {"remarks": ["4 of the 6 melts showed Bragg peaks at first, and ended amorphous only when cooled again, faster."]}, "run_times": ["r²SCAN ground state and Kubo–Greenwood sums in our DFT code, 6 runs (100 atoms): 295 to 362 s each on 16 vCPUs (AMD EPYC).", "r²SCAN relaxation, perturbation theory and Allen–Feldman sums in our DFT code, 2 runs (100 atoms): 942 to 1,003 s each on 16 vCPUs (AMD EPYC)."]}